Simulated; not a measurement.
{"series": "Core levels after adsorption of compounds of Al on bare CoSi₂(111), ending in a Si–Co–Si trilayer", "what_changes": "the ligands", "about": "These values are gathered from the members' own records, and the series may have further members that aren't given here. A pair of members is compared in the methods that have both. The methods disagree on it if two put it in opposite orders, each by more than any stated margin, and it's otherwise too close to tell if one is within that margin. Signs are counted likewise. A percentage is null where the mean size is within the margin. Agreement between methods doesn't show that they're right.", "quantities": [{"quantity": "Al 2p3/2 binding energy from the Fermi level, in eV", "methods_and_checks": ["Plane-wave PAW DFT in VASP 6.6.1, as the difference of total energies with and without a core hole, corrected on a surface for the hole's periodic images. Each functional takes the same structure, which r²SCAN+rVV10 in our DFT code relaxed, mostly from a learned potential's proposal. Each element's binding energies are tied to one measured line, so the functionals' agreement on their size shows little, and it's their changes between members that test them. The runs have a frozen core, and on our test molecules r²SCAN's 2p shifts of Al, Si, P and S were on average 6 to 7% larger than all-electron PySCF's, by up to 0.6 eV, and some metals' were off by as large a share or more. A small shift whose initial- and final-state parts nearly cancel can be off by a larger one. A member with unlike atoms of an element gives the sort that its note names. Unless the quantity names an element, that atom can be of another element from one member to the next, as the one that binds comes first. Outside metals each face has its own zero, its vacuum level, so a change of binding energy between faces includes that of their potentials, and spectra wouldn't show it as it stands. Members can differ in their site and coverage, and their own records have the known errors."], "members": [{"member": "AlCl3", "note": "2p3/2 of Al in AlCl3, bonded to 3 Cl, and to Co of the surface; its sort is unchecked against measurements", "r²SCAN": 74.14, "RPBE": 74.08, "PBEsol": 74.02}, {"member": "AlMeCl2", "note": "2p3/2 of Al in AlMeCl2, bonded to C and 2 Cl, and to Co of the surface; its sort is unchecked against measurements", "r²SCAN": 73.48, "RPBE": 73.48, "PBEsol": 73.43}, {"member": "AlMe2Cl", "note": "2p3/2 of Al in AlMe2Cl, bonded to 2 C and Cl, and to Co of the surface; its sort is unchecked against measurements", "r²SCAN": 72.47, "RPBE": 72.53, "PBEsol": 72.5}, {"member": "AlMe3", "note": "2p3/2 of Al in AlMe3, bonded to 3 C, and to Si and Co of the surface; its sort is unchecked against measurements", "r²SCAN": 72.51, "RPBE": 72.57, "PBEsol": 72.54}, {"member": "AlH3(NMe3)", "note": "2p3/2 of Al in AlH3(NMe3), bonded to 3 H and N, and to Co and 3 Si of the surface; its sort is unchecked against measurements", "r²SCAN": 73.9, "RPBE": 73.85, "PBEsol": 73.75}, {"member": "AlMe2(OiPr)", "note": "2p3/2 of Al in AlMe2(OiPr), bonded to O and 2 C, and to Co of the surface; its sort is unchecked against measurements", "r²SCAN": 72.47, "RPBE": 72.55, "PBEsol": 72.5}, {"member": "AlEt3", "note": "2p3/2 of Al in AlEt3, bonded to 3 C, and to Si and Co of the surface; its sort is unchecked against measurements", "r²SCAN": 72.47, "RPBE": 72.55, "PBEsol": 72.51}, {"member": "Al(NMe2)3", "note": "2p3/2 of Al in Al(NMe2)3, bonded to 3 N, and to Co of the surface; its sort is unchecked against measurements", "r²SCAN": 73.21, "RPBE": 73.25, "PBEsol": 73.14}], "agreement": {"margin": 0.1, "all methods": {"on_each_member's_sign": {"agree": 8, "disagree": 0}, "on_each_pair's_order": {"agree": 22, "disagree": 0, "too_close_to_tell": 6}}, "RPBE against r²SCAN": {"on_each_member's_sign": {"agree": 8, "disagree": 0}, "on_each_pair's_order": {"agree": 22, "disagree": 0, "too_close_to_tell": 6}, "mean_difference": 0.0262, "mean_absolute_difference_as_percent_of_the_mean_size": 0.1, "mean_absolute_difference_in_changes_between_members_as_percent_of_their_mean_size": 8.1}, "PBEsol against r²SCAN": {"on_each_member's_sign": {"agree": 8, "disagree": 0}, "on_each_pair's_order": {"agree": 22, "disagree": 0, "too_close_to_tell": 6}, "mean_difference": -0.0325, "mean_absolute_difference_as_percent_of_the_mean_size": 0.1, "mean_absolute_difference_in_changes_between_members_as_percent_of_their_mean_size": 10.9}}}, {"quantity": "shift of the named atom's line from the free molecule's, in eV", "methods_and_checks": ["Plane-wave PAW DFT in VASP 6.6.1, as the difference of total energies with and without a core hole, corrected on a surface for the hole's periodic images. Each functional takes the same structure, which r²SCAN+rVV10 in our DFT code relaxed, mostly from a learned potential's proposal. Each element's binding energies are tied to one measured line, so the functionals' agreement on their size shows little, and it's their changes between members that test them. The runs have a frozen core, and on our test molecules r²SCAN's 2p shifts of Al, Si, P and S were on average 6 to 7% larger than all-electron PySCF's, by up to 0.6 eV, and some metals' were off by as large a share or more. A small shift whose initial- and final-state parts nearly cancel can be off by a larger one. A member with unlike atoms of an element gives the sort that its note names. Unless the quantity names an element, that atom can be of another element from one member to the next, as the one that binds comes first. Outside metals each face has its own zero, its vacuum level, so a change of binding energy between faces includes that of their potentials, and spectra wouldn't show it as it stands. Members can differ in their site and coverage, and their own records have the known errors."], "members": [{"member": "AlCl3", "note": "2p3/2 of Al in AlCl3, bonded to 3 Cl, and to Co of the surface; counted from free AlCl3's Al bonded to 3 Cl; its sort is unchecked against measurements", "r²SCAN": -3.21, "RPBE": -3.25, "PBEsol": -3.19}, {"member": "AlMeCl2", "note": "2p3/2 of Al in AlMeCl2, bonded to C and 2 Cl, and to Co of the surface; counted from free AlMeCl2's Al bonded to C and 2 Cl; its sort is unchecked against measurements", "r²SCAN": -2.77, "RPBE": -2.83, "PBEsol": -2.76}, {"member": "AlMe2Cl", "note": "2p3/2 of Al in AlMe2Cl, bonded to 2 C and Cl, and to Co of the surface; counted from free AlMe2Cl's Al bonded to 2 C and Cl; its sort is unchecked against measurements", "r²SCAN": -2.69, "RPBE": -2.75, "PBEsol": -2.67}, {"member": "AlMe3", "note": "2p3/2 of Al in AlMe3, bonded to 3 C, and to Si and Co of the surface; counted from free AlMe3's Al bonded to 3 C; its sort is unchecked against measurements", "r²SCAN": -1.54, "RPBE": -1.65, "PBEsol": -1.58}, {"member": "AlH3(NMe3)", "note": "2p3/2 of Al in AlH3(NMe3), bonded to 3 H and N, and to Co and 3 Si of the surface; counted from free AlH3(NMe3)'s Al bonded to 3 H and N; its sort is unchecked against measurements", "r²SCAN": 0.71, "RPBE": 0.46, "PBEsol": 0.52}, {"member": "AlMe2(OiPr)", "note": "2p3/2 of Al in AlMe2(OiPr), bonded to O and 2 C, and to Co of the surface; counted from free AlMe2(OiPr)'s Al bonded to O and 2 C; its sort is unchecked against measurements", "r²SCAN": -1.68, "RPBE": -1.74, "PBEsol": -1.68}, {"member": "AlEt3", "note": "2p3/2 of Al in AlEt3, bonded to 3 C, and to Si and Co of the surface; counted from free AlEt3's Al bonded to 3 C; its sort is unchecked against measurements", "r²SCAN": -1.14, "RPBE": -1.24, "PBEsol": -1.17}, {"member": "Al(NMe2)3", "note": "2p3/2 of Al in Al(NMe2)3, bonded to 3 N, and to Co of the surface; counted from free Al(NMe2)3's Al bonded to 3 N; its sort is unchecked against measurements", "r²SCAN": -0.17, "RPBE": -0.29, "PBEsol": -0.21}], "agreement": {"margin": 0.1, "all methods": {"on_each_member's_sign": {"agree": 8, "disagree": 0}, "on_each_pair's_order": {"agree": 26, "disagree": 0, "too_close_to_tell": 2}}, "RPBE against r²SCAN": {"on_each_member's_sign": {"agree": 8, "disagree": 0}, "on_each_pair's_order": {"agree": 26, "disagree": 0, "too_close_to_tell": 2}, "mean_difference": -0.1, "mean_absolute_difference_as_percent_of_the_mean_size": 5.8, "mean_absolute_difference_in_changes_between_members_as_percent_of_their_mean_size": 4.3}, "PBEsol against r²SCAN": {"on_each_member's_sign": {"agree": 8, "disagree": 0}, "on_each_pair's_order": {"agree": 26, "disagree": 0, "too_close_to_tell": 2}, "mean_difference": -0.0312, "mean_absolute_difference_as_percent_of_the_mean_size": 2.5, "mean_absolute_difference_in_changes_between_members_as_percent_of_their_mean_size": 4.3}}}, {"quantity": "Cl 2p3/2 binding energy from the Fermi level, in eV", "methods_and_checks": ["Plane-wave PAW DFT in VASP 6.6.1, as the difference of total energies with and without a core hole, corrected on a surface for the hole's periodic images. Each functional takes the same structure, which r²SCAN+rVV10 in our DFT code relaxed, mostly from a learned potential's proposal. Each element's binding energies are tied to one measured line, so the functionals' agreement on their size shows little, and it's their changes between members that test them. The runs have a frozen core, and on our test molecules r²SCAN's 2p shifts of Al, Si, P and S were on average 6 to 7% larger than all-electron PySCF's, by up to 0.6 eV, and some metals' were off by as large a share or more. A small shift whose initial- and final-state parts nearly cancel can be off by a larger one. A member with unlike atoms of an element gives the sort that its note names. Unless the quantity names an element, that atom can be of another element from one member to the next, as the one that binds comes first. Outside metals each face has its own zero, its vacuum level, so a change of binding energy between faces includes that of their potentials, and spectra wouldn't show it as it stands. Members can differ in their site and coverage, and their own records have the known errors."], "members": [{"member": "AlCl3", "note": "2p3/2 of Cl in AlCl3, bonded to Al, and to Si of the surface; its sort is unchecked against measurements", "r²SCAN": 199.03, "RPBE": 199.03, "PBEsol": 199.06}, {"member": "AlMeCl2", "note": "2p3/2 of Cl in AlMeCl2, bonded to Al, and to Si of the surface; its sort is unchecked against measurements", "r²SCAN": 199.02, "RPBE": 199.03, "PBEsol": 199.05}, {"member": "AlMe2Cl", "note": "2p3/2 of Cl in AlMe2Cl, bonded to Al, and to Si of the surface; its sort is unchecked against measurements", "r²SCAN": 198.86, "RPBE": 198.88, "PBEsol": 198.91}], "agreement": {"margin": 0.1, "all methods": {"on_each_member's_sign": {"agree": 3, "disagree": 0}, "on_each_pair's_order": {"agree": 2, "disagree": 0, "too_close_to_tell": 1}}, "RPBE against r²SCAN": {"on_each_member's_sign": {"agree": 3, "disagree": 0}, "on_each_pair's_order": {"agree": 2, "disagree": 0, "too_close_to_tell": 1}, "mean_difference": 0.01, "mean_absolute_difference_as_percent_of_the_mean_size": 0.0, "mean_absolute_difference_in_changes_between_members_as_percent_of_their_mean_size": 11.8}, "PBEsol against r²SCAN": {"on_each_member's_sign": {"agree": 3, "disagree": 0}, "on_each_pair's_order": {"agree": 2, "disagree": 0, "too_close_to_tell": 1}, "mean_difference": 0.0367, "mean_absolute_difference_as_percent_of_the_mean_size": 0.0, "mean_absolute_difference_in_changes_between_members_as_percent_of_their_mean_size": 11.8}}}, {"quantity": "shift from the substrate's own line, of a surface atom that the species has changed, in eV", "methods_and_checks": ["Plane-wave PAW DFT in VASP 6.6.1, as the difference of total energies with and without a core hole, corrected on a surface for the hole's periodic images. Each functional takes the same structure, which r²SCAN+rVV10 in our DFT code relaxed, mostly from a learned potential's proposal. Each element's binding energies are tied to one measured line, so the functionals' agreement on their size shows little, and it's their changes between members that test them. The runs have a frozen core, and on our test molecules r²SCAN's 2p shifts of Al, Si, P and S were on average 6 to 7% larger than all-electron PySCF's, by up to 0.6 eV, and some metals' were off by as large a share or more. A small shift whose initial- and final-state parts nearly cancel can be off by a larger one. A member with unlike atoms of an element gives the sort that its note names. Unless the quantity names an element, that atom can be of another element from one member to the next, as the one that binds comes first. Outside metals each face has its own zero, its vacuum level, so a change of binding energy between faces includes that of their potentials, and spectra wouldn't show it as it stands. Members can differ in their site and coverage, and their own records have the known errors."], "members": [{"member": "AlCl3", "note": "2p3/2 of surface Co bonded to 7 Si, and to Al of the species; its sort is unchecked against measurements", "r²SCAN": 0.2, "RPBE": 0.17, "PBEsol": 0.16}, {"member": "AlMeCl2", "note": "2p3/2 of surface Co bonded to 7 Si, and to Al of the species; its sort is unchecked against measurements", "r²SCAN": 0.16, "RPBE": 0.13, "PBEsol": 0.13}, {"member": "AlMe2Cl", "note": "2p3/2 of surface Co bonded to 7 Si, and to Al of the species; its sort is unchecked against measurements", "r²SCAN": 0.01, "RPBE": -0.01, "PBEsol": -0.01}, {"member": "AlMe3", "note": "2p3/2 of surface Co bonded to 6 Si, and to C and Al of the species; its sort is unchecked against measurements", "r²SCAN": -0.16, "RPBE": -0.18, "PBEsol": -0.15}, {"member": "AlH3(NMe3)", "note": "2p3/2 of surface Si bonded to H, 3 Co and 3 Si, and to Al of the species; its sort is unchecked against measurements", "r²SCAN": 0.04, "RPBE": 0.01, "PBEsol": 0.01}, {"member": "AlMe2(OiPr)", "note": "2p3/2 of surface Co bonded to 7 Si, and to Al of the species; its sort is unchecked against measurements", "r²SCAN": -0.02, "RPBE": -0.04, "PBEsol": -0.04}, {"member": "AlEt3", "note": "2p3/2 of surface Co bonded to 6 Si, and to C and Al of the species; its sort is unchecked against measurements", "r²SCAN": -0.08, "RPBE": -0.11, "PBEsol": -0.09}, {"member": "Al(NMe2)3", "note": "2p3/2 of surface Co bonded to 7 Si, and to Al of the species; its sort is unchecked against measurements", "r²SCAN": 0.03, "RPBE": 0.02, "PBEsol": 0.02}], "agreement": {"margin": 0.1, "all methods": {"on_each_member's_sign": {"agree": 3, "disagree": 0, "too_close_to_tell": 5}, "on_each_pair's_order": {"agree": 17, "disagree": 0, "too_close_to_tell": 11}}, "RPBE against r²SCAN": {"on_each_member's_sign": {"agree": 3, "disagree": 0, "too_close_to_tell": 5}, "on_each_pair's_order": {"agree": 18, "disagree": 0, "too_close_to_tell": 10}, "mean_difference": -0.0237, "mean_absolute_difference_as_percent_of_the_mean_size": null, "mean_absolute_difference_in_changes_between_members_as_percent_of_their_mean_size": 5.9}, "PBEsol against r²SCAN": {"on_each_member's_sign": {"agree": 3, "disagree": 0, "too_close_to_tell": 5}, "on_each_pair's_order": {"agree": 17, "disagree": 0, "too_close_to_tell": 11}, "mean_difference": -0.0187, "mean_absolute_difference_as_percent_of_the_mean_size": null, "mean_absolute_difference_in_changes_between_members_as_percent_of_their_mean_size": 13.0}}}, {"quantity": "C 1s binding energy from the Fermi level, in eV", "methods_and_checks": ["Plane-wave PAW DFT in VASP 6.6.1, as the difference of total energies with and without a core hole, corrected on a surface for the hole's periodic images. Each functional takes the same structure, which r²SCAN+rVV10 in our DFT code relaxed, mostly from a learned potential's proposal. Each element's binding energies are tied to one measured line, so the functionals' agreement on their size shows little, and it's their changes between members that test them. The runs have a frozen core, and on our test molecules r²SCAN's 2p shifts of Al, Si, P and S were on average 6 to 7% larger than all-electron PySCF's, by up to 0.6 eV, and some metals' were off by as large a share or more. A small shift whose initial- and final-state parts nearly cancel can be off by a larger one. A member with unlike atoms of an element gives the sort that its note names. Unless the quantity names an element, that atom can be of another element from one member to the next, as the one that binds comes first. Outside metals each face has its own zero, its vacuum level, so a change of binding energy between faces includes that of their potentials, and spectra wouldn't show it as it stands. Members can differ in their site and coverage, and their own records have the known errors."], "members": [{"member": "AlMeCl2", "note": "1s of C in AlMeCl2, bonded to 3 H and Al; its sort is unchecked against measurements", "r²SCAN": 283.03, "RPBE": 283.16, "PBEsol": 283.21}, {"member": "AlMe2Cl", "note": "1s of C in AlMe2Cl, bonded to 3 H and Al; its sort is unchecked against measurements", "r²SCAN": 282.51, "RPBE": 282.65, "PBEsol": 282.7}, {"member": "AlMe3", "note": "1s of C in AlMe3, bonded to 3 H and Al, and to Co of the surface; its sort is unchecked against measurements", "r²SCAN": 283.73, "RPBE": 283.82, "PBEsol": 283.9}, {"member": "AlH3(NMe3)", "note": "1s of C in AlH3(NMe3), bonded to 3 H and N; its own record has a doubt; its sort is unchecked against measurements. With a hole in every cell the work function is under 2 eV, so the species probably draws too many electrons.", "r²SCAN": 287.56, "RPBE": 287.43, "PBEsol": 287.39}, {"member": "AlMe2(OiPr)", "note": "1s of C in AlMe2(OiPr), bonded to H, O and 2 C; its sort is unchecked against measurements", "r²SCAN": 286.09, "RPBE": 286.08, "PBEsol": 286.14}, {"member": "AlEt3", "note": "1s of C in AlEt3, bonded to 2 H, C and Al, and to Co of the surface; its sort is unchecked against measurements", "r²SCAN": 283.92, "RPBE": 284.0, "PBEsol": 284.12}, {"member": "Al(NMe2)3", "note": "1s of C in Al(NMe2)3, bonded to 3 H and N; the mean of 1 at 285.14 and 5 at 285.43 in r²SCAN; its own record has a doubt; its sort is unchecked against measurements. With a hole in every cell the work function is under 2 eV, so the species probably draws too many electrons.", "r²SCAN": 285.38, "RPBE": 285.41, "PBEsol": 285.38}], "agreement": {"margin": 0.1, "all methods": {"on_each_member's_sign": {"agree": 7, "disagree": 0}, "on_each_pair's_order": {"agree": 21, "disagree": 0}}, "RPBE against r²SCAN": {"on_each_member's_sign": {"agree": 7, "disagree": 0}, "on_each_pair's_order": {"agree": 21, "disagree": 0}, "mean_difference": 0.0471, "mean_absolute_difference_as_percent_of_the_mean_size": 0.0, "mean_absolute_difference_in_changes_between_members_as_percent_of_their_mean_size": 5.0}, "PBEsol against r²SCAN": {"on_each_member's_sign": {"agree": 7, "disagree": 0}, "on_each_pair's_order": {"agree": 21, "disagree": 0}, "mean_difference": 0.0886, "mean_absolute_difference_as_percent_of_the_mean_size": 0.0, "mean_absolute_difference_in_changes_between_members_as_percent_of_their_mean_size": 7.1}}}, {"quantity": "N 1s binding energy from the Fermi level, in eV", "methods_and_checks": ["Plane-wave PAW DFT in VASP 6.6.1, as the difference of total energies with and without a core hole, corrected on a surface for the hole's periodic images. Each functional takes the same structure, which r²SCAN+rVV10 in our DFT code relaxed, mostly from a learned potential's proposal. Each element's binding energies are tied to one measured line, so the functionals' agreement on their size shows little, and it's their changes between members that test them. The runs have a frozen core, and on our test molecules r²SCAN's 2p shifts of Al, Si, P and S were on average 6 to 7% larger than all-electron PySCF's, by up to 0.6 eV, and some metals' were off by as large a share or more. A small shift whose initial- and final-state parts nearly cancel can be off by a larger one. A member with unlike atoms of an element gives the sort that its note names. Unless the quantity names an element, that atom can be of another element from one member to the next, as the one that binds comes first. Outside metals each face has its own zero, its vacuum level, so a change of binding energy between faces includes that of their potentials, and spectra wouldn't show it as it stands. Members can differ in their site and coverage, and their own records have the known errors."], "members": [{"member": "AlH3(NMe3)", "note": "1s of N in AlH3(NMe3), bonded to 3 C and Al; its own record has a doubt; its sort is unchecked against measurements. With a hole in every cell the work function is under 2 eV, so the species probably draws too many electrons.", "r²SCAN": 402.1, "RPBE": 402.08, "PBEsol": 402.12}, {"member": "Al(NMe2)3", "note": "1s of N in Al(NMe2)3, bonded to 2 C and Al, and to Si of the surface; its sort is unchecked against measurements", "r²SCAN": 398.97, "RPBE": 399.0, "PBEsol": 399.14}], "agreement": {"margin": 0.1, "all methods": {"on_each_member's_sign": {"agree": 2, "disagree": 0}, "on_each_pair's_order": {"agree": 1, "disagree": 0}}, "RPBE against r²SCAN": {"on_each_member's_sign": {"agree": 2, "disagree": 0}, "on_each_pair's_order": {"agree": 1, "disagree": 0}, "mean_difference": 0.005, "mean_absolute_difference_as_percent_of_the_mean_size": 0.0, "mean_absolute_difference_in_changes_between_members_as_percent_of_their_mean_size": 1.6}, "PBEsol against r²SCAN": {"on_each_member's_sign": {"agree": 2, "disagree": 0}, "on_each_pair's_order": {"agree": 1, "disagree": 0}, "mean_difference": 0.095, "mean_absolute_difference_as_percent_of_the_mean_size": 0.0, "mean_absolute_difference_in_changes_between_members_as_percent_of_their_mean_size": 4.8}}}]}